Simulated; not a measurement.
{"formula": "TbFe2B2", "space_group": "I4/mmm", "property": "phonon spectrum", "method": {"name": "harmonic phonons by finite displacements in r²SCAN", "program": "Our DFT code for the forces and phonopy 4.13 for the interpolation, with our own scripts for the force constants and sums", "known_error": "In our tests on crystals that r²SCAN makes magnetic metals, the highest optical frequency at Γ, without any longitudinal shift, was typically 4% from the measured one and at worst 19% (12 crystals), but it gave a stable ferromagnet (hcp Co) a large imaginary mode in two programs."}, "notes": ["The force constants are from frozen waves at 13 distinct wavevectors, on a superlattice that is at least 13 Å across.", "The electrons are smeared by 0.15 eV, which weakens any anomaly that comes from the Fermi surface.", "The sums over the modes are given whether or not the crystal survives to each temperature, and leave out anharmonicity, thermal expansion, the electrons' part and the spins' part.", "The sums also lack the part of the 4f electrons that are held in the core.", "The k-points can move a metal's low modes far: in our tests a denser mesh raised one by half in one metal, and made a large imaginary one real in another.", "An instability that the Fermi surface causes between the calculated wavevectors could be missed, as could a weak one to a uniform strain.", "The Debye temperature is that of a Debye spectrum with the same mean frequency, and can lie far from the usual one, which rests on the sound waves.", "The dispersion's lines are in the reciprocal axes of the conventional cell, and run from Γ up to the wave that doubles the primitive cell. A point with * is interpolated, which is least sure for the lowest branches, and can make a real mode imaginary.", "Wavevectors q are in the reciprocal axes of the conventional cell.", "Our tests of these vibrations against measurement had no crystal with a partly filled 4f shell in the core.", "The remaining notes are on the crystal's structure and ground state.", "Tb is calculated as trivalent, with its 4f electrons held in the core, so their moment and levels are left out. Its PAW file is pslibrary's, regenerated with an added f projector that was set by agreement with VASP.", "r²SCAN puts the magnetic metals Cr, Fe and Co too low in energy beside many of their compounds, so one that has been made can seem unstable, most of all where that element is among its competing phases.", "r²SCAN can give a metal moments that are too large, or that the real one lacks, and can choose the wrong order."], "caution": "The crystal's structure or ground state is in some doubt; see the notes after the results.", "values": {"has_imaginary_modes": false, "highest_frequency_cm-1": 572, "optical_frequencies_at_gamma_cm-1": [134, 134, 187, 258, 258, 258, 306, 487, 516, 516, 541, 541], "frequencies_at_zone_boundary_cm-1": {"q = (0, 0, 1)": [88, 88, 121, 121, 132, 145, 249, 249, 257, 405, 417, 512, 512, 535, 535], "q = (1/2, 0, 1/2)": [89, 112, 123, 176, 189, 232, 243, 268, 270, 429, 493, 513, 525, 533, 548], "q = (1/2, 1/2, 0)": [123, 133, 133, 171, 192, 194, 238, 250, 250, 440, 460, 473, 518, 545, 567]}, "dispersion_cm-1": {"(ζ, 0, 0)": {"ζ = 0": [0, 0, 0, 134, 134, 187, 258, 258, 258, 306, 487, 516, 516, 541, 541], "ζ = 1/4*": [77, 84, 109, 137, 172, 187, 256, 261, 281, 361, 506, 517, 529, 537, 547], "ζ = 1/2": [89, 101, 124, 169, 206, 235, 242, 264, 271, 423, 497, 510, 526, 533, 549], "ζ = 3/4*": [82, 87, 117, 155, 174, 178, 250, 259, 263, 442, 445, 510, 525, 534, 548], "ζ = 1": [88, 88, 121, 121, 132, 145, 249, 249, 257, 405, 417, 512, 512, 535, 535]}, "(ζ, ζ, 0)": {"ζ = 0": [0, 0, 0, 134, 134, 187, 258, 258, 258, 306, 487, 516, 516, 541, 541], "ζ = 1/8*": [36, 60, 88, 134, 158, 186, 260, 265, 266, 339, 499, 517, 523, 535, 550], "ζ = 1/4": [89, 109, 113, 143, 190, 194, 260, 268, 273, 395, 500, 509, 510, 534, 568], "ζ = 3/8*": [123, 124, 127, 169, 182, 219, 232, 250, 267, 437, 473, 475, 514, 541, 571], "ζ = 1/2": [123, 133, 133, 171, 192, 194, 238, 250, 250, 440, 460, 473, 518, 545, 567]}, "(0, 0, ζ)": {"ζ = 0": [0, 0, 0, 134, 134, 187, 258, 258, 258, 306, 487, 516, 516, 541, 541], "ζ = 1/4*": [31, 31, 40, 132, 132, 184, 257, 257, 259, 315, 480, 516, 516, 540, 540], "ζ = 1/2": [58, 58, 77, 128, 128, 175, 254, 254, 260, 341, 463, 516, 516, 537, 537], "ζ = 3/4*": [79, 79, 110, 124, 124, 160, 250, 250, 258, 377, 440, 513, 513, 536, 536], "ζ = 1": [88, 88, 121, 121, 132, 145, 249, 249, 257, 405, 417, 512, 512, 535, 535]}}, "density_of_states": {"bin_width_cm-1": 40, "percent_of_modes": [0, 2, 12, 10, 11, 7, 18, 0, 0, 1, 3, 6, 12, 14, 2]}, "mean_frequency_cm-1": 309, "mean_frequency_by_element_cm-1": {"Tb": 116, "Fe": 254, "B": 462}, "debye_temperature_of_the_mean_frequency_K": 593, "widest_gap_cm-1": 22, "branch_groups": [{"branches": 9, "range_cm-1": [0, 284], "kinetic_energy_percent": {"Fe": 58, "Tb": 33}}, {"branches": 6, "range_cm-1": [306, 572], "kinetic_energy_percent": {"B": 86, "Fe": 14}}], "zero_point_energy_meV_per_atom": 57.5, "vibrational_free_energy_meV_per_atom": {"50 K": 57, "100 K": 56, "200 K": 45, "298 K": 26, "600 K": -69, "1000 K": -252}, "vibrational_entropy_J_per_K_mol_atoms": {"50 K": 1.4, "100 K": 5.7, "200 K": 14.6, "298 K": 22.0, "600 K": 37.5, "1000 K": 49.8}, "isochoric_heat_capacity_J_per_K_mol_atoms": {"50 K": 3.5, "100 K": 9.3, "200 K": 16.6, "298 K": 20.2, "600 K": 23.6, "1000 K": 24.4}, "isochoric_specific_heat_at_298_K_J_per_g_K": 0.346, "mean_on_site_force_constant_N_per_m": {"Tb": 136, "Fe": 250, "B": 144}, "rms_displacement_along_one_axis_at_298_K_Å": {"Tb": 0.067, "Fe": 0.063, "B": 0.085}, "rms_displacement_along_one_axis_at_0_K_Å": {"Tb": 0.032, "Fe": 0.038, "B": 0.063}, "rms_displacement_by_axis_at_298_K_Å": {"Tb": {"c": 0.062, "perpendicular to c": 0.07}, "Fe": {"c": 0.065, "perpendicular to c": 0.062}, "B": {"c": 0.103, "perpendicular to c": 0.074}}}, "structure": {"cell": {"a": 3.488, "c": 9.936}, "sites": [["Tb", "2a", 0, 0, 0], ["Fe", "4d", 0, 0.5, 0.25], ["B", "4e", 0, 0, 0.3602]], "relaxed_in": "r²SCAN", "starting_structure": "a calculated one from the Materials Project"}, "ground_state": {"method": "r²SCAN", "program": "our DFT code", "energy_above_hull_meV_per_atom": 51, "magnetic_order_without_4f_moments": "antiferromagnetic", "kind_of_order_is_decided_in_this_method": false}, "notes_on_the_results": {"notes": ["The zone's boundary is listed only where a wave doubles the cell. The softest mode there has 100% of its kinetic energy on Tb, and moves the atoms mostly perpendicular to c. Tb moves furthest.", "The forces are those of its calculated antiferromagnetic order at 0 K.", "The remaining notes are on the crystal's structure and ground state.", "The magnetic order is undecided, since the lowest states are too close to rank with confidence."]}, "run_times": {"this_property": ["Our DFT code, r²SCAN single point, 55 runs (spin-polarised): from 9 s (10 atoms, 1,024 k-points) to 35 min (40 atoms, 256 k-points) on 16 vCPUs, summing to 5.5 h.", "phonopy, phonon spectrum and thermal properties from given force constants (5 atoms): 2 s on 4 vCPUs (AMD EPYC).", "phonopy, phonon density of states from given force constants (5 atoms): 2 s on 4 vCPUs (AMD EPYC).", "phonopy, phonon dispersion from given force constants (5 atoms): 1 s on 4 vCPUs (AMD EPYC).", "Together these used 88 vCPU-hours."]}}